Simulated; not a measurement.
{"material": "amorphous Si₂Ta₂O₉ on GaAs", "family": "amorphous insulators on silicon, germanium and other cubic channels", "design": {"channel": "GaAs", "host": "Si", "guest": "Ta", "share": 0.5, "nitrogen": 0}, "what": "one periodic stack of amorphous Si₂Ta₂O₉ and GaAs(001), with two interfaces", "formula": "Ga48Ta20As40O102Si20", "method": "A stack is periodic, with two abrupt interfaces on GaAs(001), and has no native oxide, interlayer, hydrogen or fixed charge. Both of the channel's faces end in Ga. The insulator has just enough extra anions to take the electrons of the faces' cut bonds. The insulator was melted and quenched between the faces by the learned potential PET-MAD, with every mass set to 25 u, under restraints that keep the channel whole, its back bonds free of anions, the anions apart and the film unpolarised. Then r²SCAN relaxed it for up to about eight steps at one k-point, with the channel's inner planes held, and lined up the two sides by the potentials at their atoms. The insulator's edges are medians over 6 cells of the glass alone, which PET-MAD quenched and r²SCAN relaxed. They are from PBE0 with 1/ε∞ of exact exchange, in one snapshot of PET-MAD's zero-point and 300 K vibrations. The channel's edges are HSE06's at r²SCAN's lattice, with the valence edge raised as spin–orbit coupling raises r²SCAN's. The code is our DFT code, but for the channel's lattice and spin–orbit shift and the glass's ε∞, which are VASP's.", "check_against_measurements": {"summary": "This method failed its check, against internal photoemission from one group on 12 channels and photoemission from seven groups on silicon. Between channels, a change in the insulator's conduction edge over the channel's valence edge was 0.68 eV off (root mean square), where 0.5 was allowed and predicting no change gives 0.70. A change of insulator was 0.69 eV off for electrons, against 0.64, and 0.87 for holes, against 0.92. Without silica, both were about twice as far off as predicting no change. Against internal photoemission, the conduction edges of insulators other than silica lay 0.5 eV too low on silicon, on average, and 0.5 eV too high on germanium. Barriers for holes were 0.7 eV too high on average, and Al₂O₃'s and HfO₂'s on silicon 0.9 to 2.3 eV too high. Nine of the alloy channels weren't compared, SiGe among them. The channel's gap, which the barrier for electrons subtracts, is unchecked, as are the density, the permittivity and the bonds.", "properties": {}}, "caveats": ["The potential feels no long-range field, and it sets where the ions near the interface end up, and so the interface's dipole. Melting eight pairs again in r²SCAN moved their mean barriers by up to 0.7 eV, and the standard errors leave that out.", "A stack has a gap if r²SCAN gives it over 0.3 eV at its one k-point. The others are averaged in, and the mean is unsound if they are the majority.", "By our own rule, a cell is partly crystallised if its cations' strongest Bragg peak is over half a perfect crystal's. Glassy ones have 0.15 to 0.4 of it, and some lie between.", "The hybrid's gaps of these glasses can miss those of real films by about 2 eV either way. Silica's is 9.9 eV against a measured 8.9 (Afanas'ev and Stesmans, 2000)."], "this_stack": {"electron_barrier_ev": 1.269, "hole_barrier_ev": 4.256, "r2scan_gap_at_one_k_point_ev": 1.347}, "mean_of_all_stacks": {"electron_barrier_ev": 1.597, "hole_barrier_ev": 3.928, "percent_with_a_gap": 100.0}, "partly_crystallised": false, "strongest_bragg_peak_of_the_cations": 0.197, "mean_atom_of_the_channel_faces": {"bonds_to_insulator_anions": 2.062, "bonds_to_insulator_cations": 0.0, "bonds_along_the_face": 0.0, "share_with_under_four_bonds": 0.062}, "largest_force_left_ev_angstrom": 0.037, "quench_ps": 13.8, "structure_from_learned_potential": {"lattice_angstrom": [[11.336, 0.0, 0.0], [0.0, 11.336, 0.0], [0.0, 0.0, 32.566]], "sites_fractional": [["Ga", 0.0016, 0.9866, 0.4372], ["Ga", 0.2561, 0.2813, 0.4286], ["Ga", 0.0007, 0.5051, 0.431], ["Ga", 0.2231, 0.6869, 0.4378], ["Ga", 0.5066, 0.0079, 0.4229], ["Ga", 0.7985, 0.2946, 0.4431], ["Ga", 0.4814, 0.4703, 0.4391], ["Ga", 0.7752, 0.7848, 0.438], ["As", 0.1252, 0.3867, 0.3849], ["As", 0.3703, 0.1336, 0.3891], ["As", 0.1369, 0.8649, 0.3968], ["As", 0.3806, 0.6152, 0.3925], ["As", 0.6345, 0.3718, 0.3973], ["As", 0.8837, 0.1322, 0.3972], ["As", 0.6364, 0.8778, 0.3889], ["As", 0.8717, 0.638, 0.3924], ["Ga", 0.0021, 0.2493, 0.3484], ["Ga", 0.2473, 0.9966, 0.3489], ["Ga", 0.0029, 0.7542, 0.3496], ["Ga", 0.2565, 0.5046, 0.3455], ["Ga", 0.5076, 0.2547, 0.3487], ["Ga", 0.7593, 0.0106, 0.3485], ["Ga", 0.501, 0.7477, 0.3487], ["Ga", 0.7482, 0.5045, 0.3507], ["As", 0.125, 0.125, 0.3046], ["As", 0.375, 0.375, 0.3046], ["As", 0.125, 0.625, 0.3046], ["As", 0.375, 0.875, 0.3046], ["As", 0.625, 0.125, 0.3046], ["As", 0.875, 0.375, 0.3046], ["As", 0.625, 0.625, 0.3046], ["As", 0.875, 0.875, 0.3046], ["Ga", 0.0, 0.0, 0.2611], ["Ga", 0.25, 0.25, 0.2611], ["Ga", 0.0, 0.5, 0.2611], ["Ga", 0.25, 0.75, 0.2611], ["Ga", 0.5, 0.0, 0.2611], ["Ga", 0.75, 0.25, 0.2611], ["Ga", 0.5, 0.5, 0.2611], ["Ga", 0.75, 0.75, 0.2611], ["As", 0.125, 0.375, 0.2176], ["As", 0.375, 0.125, 0.2176], ["As", 0.125, 0.875, 0.2176], ["As", 0.375, 0.625, 0.2176], ["As", 0.625, 0.375, 0.2176], ["As", 0.875, 0.125, 0.2176], ["As", 0.625, 0.875, 0.2176], ["As", 0.875, 0.625, 0.2176], ["Ga", 0.0, 0.25, 0.1741], ["Ga", 0.25, 0.0, 0.1741], ["Ga", 0.0, 0.75, 0.1741], ["Ga", 0.25, 0.5, 0.1741], ["Ga", 0.5, 0.25, 0.1741], ["Ga", 0.75, 0.0, 0.1741], ["Ga", 0.5, 0.75, 0.1741], ["Ga", 0.75, 0.5, 0.1741], ["As", 0.125, 0.125, 0.1305], ["As", 0.375, 0.375, 0.1305], ["As", 0.125, 0.625, 0.1305], ["As", 0.375, 0.875, 0.1305], ["As", 0.625, 0.125, 0.1305], ["As", 0.875, 0.375, 0.1305], ["As", 0.625, 0.625, 0.1305], ["As", 0.875, 0.875, 0.1305], ["Ga", 0.001, 0.0017, 0.0863], ["Ga", 0.2449, 0.2547, 0.0879], ["Ga", 0.0008, 0.496, 0.0868], ["Ga", 0.2481, 0.7533, 0.086], ["Ga", 0.5008, 0.0001, 0.0863], ["Ga", 0.755, 0.2457, 0.0853], ["Ga", 0.4957, 0.5011, 0.0887], ["Ga", 0.7465, 0.7558, 0.0888], ["As", 0.1175, 0.3663, 0.0427], ["As", 0.37, 0.1302, 0.0447], ["As", 0.1191, 0.8765, 0.0387], ["As", 0.3731, 0.6261, 0.0456], ["As", 0.6215, 0.3773, 0.0472], ["As", 0.887, 0.1242, 0.0407], ["As", 0.6287, 0.8766, 0.0436], ["As", 0.8664, 0.6261, 0.0476], ["Ga", 0.9944, 0.2473, 0.9871], ["Ga", 0.225, 0.0322, 0.0009], ["Ga", 0.0017, 0.7226, 0.002], ["Ga", 0.2426, 0.5039, 0.005], ["Ga", 0.485, 0.2719, 0.0042], ["Ga", 0.7738, 0.9808, 0.0004], ["Ga", 0.509, 0.7397, 0.0034], ["Ga", 0.7063, 0.5381, 0.0074], ["Ta", 0.0652, 0.534, 0.9327], ["O", 0.0231, 0.4054, 0.828], ["O", 0.2909, 0.2729, 0.9166], ["O", 0.1633, 0.697, 0.5408], ["O", 0.0491, 0.7545, 0.7315], ["Ta", 0.9231, 0.93, 0.5261], ["O", 0.7236, 0.6929, 0.8197], ["O", 0.5407, 0.4398, 0.8307], ["Si", 0.7515, 0.244, 0.6438], ["O", 0.9702, 0.8494, 0.8917], ["Si", 0.7671, 0.5044, 0.6626], ["O", 0.1875, 0.0148, 0.8772], ["Ta", 0.9787, 0.2441, 0.8255], ["O", 0.623, 0.2316, 0.8061], ["O", 0.8575, 0.598, 0.6846], ["O", 0.8852, 0.2391, 0.943], ["O", 0.6003, 0.4139, 0.753], ["O", 0.5952, 0.6052, 0.8829], ["O", 0.8054, 0.818, 0.5347], ["O", 0.9066, 0.4025, 0.4571], ["Si", 0.6955, 0.7308, 0.5246], ["O", 0.1802, 0.0871, 0.5744], ["Si", 0.5491, 0.3479, 0.793], ["Ta", 0.1823, 0.149, 0.9126], ["O", 0.3478, 0.1974, 0.6323], ["O", 0.9252, 0.6399, 0.5732], ["O", 0.2961, 0.0224, 0.9484], ["O", 0.471, 0.9866, 0.552], ["O", 0.0162, 0.0725, 0.6377], ["O", 0.6418, 0.5324, 0.6845], ["O", 0.8858, 0.8438, 0.8023], ["O", 0.6731, 0.3882, 0.8937], ["O", 0.013, 0.7336, 0.6462], ["O", 0.1507, 0.2024, 0.6888], ["O", 0.1239, 0.5955, 0.8003], ["Ta", 0.4249, 0.3671, 0.5222], ["O", 0.5707, 0.8173, 0.8501], ["O", 0.3104, 0.7317, 0.7658], ["Ta", 0.6834, 0.108, 0.8395], ["O", 0.3288, 0.439, 0.6252], ["O", 0.0183, 0.8658, 0.5678], ["O", 0.318, 0.5233, 0.5422], ["O", 0.8725, 0.9034, 0.67], ["O", 0.2553, 0.414, 0.83], ["O", 0.9648, 0.2349, 0.768], ["O", 0.4883, 0.3627, 0.5771], ["Si", 0.5635, 0.4672, 0.8785], ["O", 0.7585, 0.7614, 0.8987], ["O", 0.1023, 0.6014, 0.457], ["O", 0.391, 0.794, 0.698], ["O", 0.1268, 0.8577, 0.8156], ["Ta", 0.9567, 0.9319, 0.8412], ["O", 0.0416, 0.0726, 0.8192], ["O", 0.4631, 0.863, 0.6162], ["O", 0.5957, 0.7848, 0.5542], ["O", 0.524, 0.2298, 0.9521], ["O", 0.8285, 0.2381, 0.8431], ["Ta", 0.229, 0.019, 0.8189], ["O", 0.7866, 0.7832, 0.7329], ["O", 0.8869, 0.8896, 0.4644], ["O", 0.1549, 0.2129, 0.4642], ["O", 0.8275, 0.0165, 0.8564], ["Si", 0.4671, 0.9144, 0.8533], ["O", 0.7921, 0.2339, 0.5966], ["O", 0.1158, 0.5422, 0.5976], ["O", 0.5309, 0.0404, 0.8505], ["O", 0.2578, 0.3057, 0.5387], ["O", 0.7851, 0.4519, 0.9687], ["Ta", 0.9187, 0.7534, 0.6914], ["Si", 0.8199, 0.5438, 0.5696], ["Si", 0.1348, 0.49, 0.8355], ["O", 0.373, 0.7617, 0.5536], ["O", 0.3653, 0.9242, 0.8173], ["Si", 0.5401, 0.4784, 0.7135], ["O", 0.4043, 0.8281, 0.9729], ["O", 0.799, 0.3649, 0.6667], ["O", 0.4806, 0.2087, 0.5162], ["Si", 0.2874, 0.2981, 0.8021], ["O", 0.4625, 0.3871, 0.6874], ["O", 0.253, 0.9923, 0.6546], ["Ta", 0.0953, 0.1573, 0.7382], ["O", 0.9795, 0.0508, 0.7167], ["O", 0.3618, 0.3656, 0.4599], ["O", 0.3896, 0.8812, 0.893], ["O", 0.306, 0.0682, 0.5036], ["O", 0.2008, 0.0391, 0.7615], ["O", 0.2856, 0.1745, 0.8294], ["O", 0.6915, 0.9808, 0.7951], ["O", 0.8525, 0.8765, 0.9646], ["O", 0.7012, 0.1013, 0.9752], ["Ta", 0.1597, 0.1481, 0.5161], ["Si", 0.4066, 0.9299, 0.9394], ["O", 0.608, 0.2461, 0.6433], ["O", 0.0542, 0.0158, 0.4943], ["Ta", 0.1717, 0.1376, 0.6285], ["Si", 0.6645, 0.7155, 0.8647], ["Ta", 0.4552, 0.3162, 0.6334], ["O", 0.8646, 0.4174, 0.5534], ["O", 0.1334, 0.5587, 0.8785], ["Si", 0.4365, 0.7248, 0.7387], ["O", 0.7583, 0.5342, 0.6145], ["O", 0.0463, 0.391, 0.9572], ["Si", 0.4463, 0.0695, 0.5122], ["Si", 0.3462, 0.3956, 0.9353], ["O", 0.3254, 0.692, 0.481], ["O", 0.1842, 0.2793, 0.7697], ["O", 0.5246, 0.0097, 0.4766], ["Ta", 0.3275, 0.8512, 0.6479], ["O", 0.8055, 0.1312, 0.6686], ["O", 0.5251, 0.4706, 0.4946], ["O", 0.6104, 0.6367, 0.9804], ["O", 0.5485, 0.7857, 0.7608], ["Ta", 0.8188, 0.376, 0.9219], ["O", 0.4587, 0.5875, 0.7299], ["O", 0.1145, 0.1372, 0.9668], ["O", 0.6703, 0.148, 0.896], ["O", 0.9516, 0.6828, 0.9448], ["O", 0.8573, 0.065, 0.5445], ["O", 0.2228, 0.7571, 0.6221], ["Ta", 0.8578, 0.2507, 0.5431], ["Si", 0.9161, 0.041, 0.6717], ["O", 0.1339, 0.2954, 0.6114], ["Ta", 0.1503, 0.7397, 0.7765], ["O", 0.4472, 0.4421, 0.9053], ["Si", 0.2975, 0.6649, 0.5279], ["Ta", 0.2156, 0.4209, 0.5858], ["O", 0.4151, 0.3094, 0.7821], ["Si", 0.6067, 0.1203, 0.9399], ["O", 0.0191, 0.2337, 0.5348], ["O", 0.2449, 0.4962, 0.9429], ["Ta", 0.7092, 0.8202, 0.7806], ["O", 0.3766, 0.383, 0.9842], ["Si", 0.4768, 0.85, 0.5659], ["O", 0.9231, 0.4866, 0.8997], ["O", 0.7237, 0.5976, 0.5387], ["O", 0.7664, 0.2423, 0.4961], ["O", 0.0695, 0.2204, 0.8803], ["O", 0.115, 0.6111, 0.9854], ["O", 0.5306, 0.9986, 0.9378], ["Si", 0.876, 0.7946, 0.925], ["O", 0.6715, 0.734, 0.4763], ["Ta", 0.0685, 0.7106, 0.5885]]}, "structure_after_r2scan": {"lattice_angstrom": [[11.336, 0.0, 0.0], [0.0, 11.336, 0.0], [0.0, 0.0, 32.566]], "sites_fractional": [["Ga", 0.9989, 0.9831, 0.4356], ["Ga", 0.2515, 0.2778, 0.4281], ["Ga", 0.9969, 0.5031, 0.4309], ["Ga", 0.2218, 0.6825, 0.4372], ["Ga", 0.5043, 0.0055, 0.4219], ["Ga", 0.7959, 0.2905, 0.4416], ["Ga", 0.4777, 0.4663, 0.439], ["Ga", 0.7722, 0.7812, 0.4367], ["As", 0.1234, 0.3867, 0.3849], ["As", 0.3681, 0.1325, 0.389], ["As", 0.1367, 0.8626, 0.3967], ["As", 0.3802, 0.6131, 0.3924], ["As", 0.6319, 0.3704, 0.397], ["As", 0.8833, 0.1302, 0.3965], ["As", 0.6357, 0.8775, 0.3882], ["As", 0.8697, 0.6358, 0.392], ["Ga", 0.0015, 0.2487, 0.348], ["Ga", 0.2457, 0.9948, 0.3487], ["Ga", 0.002, 0.7526, 0.3494], ["Ga", 0.2554, 0.5036, 0.3453], ["Ga", 0.5065, 0.2539, 0.3485], ["Ga", 0.7591, 0.0103, 0.348], ["Ga", 0.4999, 0.747, 0.3485], ["Ga", 0.747, 0.5029, 0.3503], ["As", 0.125, 0.125, 0.3046], ["As", 0.375, 0.375, 0.3046], ["As", 0.125, 0.625, 0.3046], ["As", 0.375, 0.875, 0.3046], ["As", 0.625, 0.125, 0.3046], ["As", 0.875, 0.375, 0.3046], ["As", 0.625, 0.625, 0.3046], ["As", 0.875, 0.875, 0.3046], ["Ga", 0.0, 0.0, 0.2611], ["Ga", 0.25, 0.25, 0.2611], ["Ga", 0.0, 0.5, 0.2611], ["Ga", 0.25, 0.75, 0.2611], ["Ga", 0.5, 0.0, 0.2611], ["Ga", 0.75, 0.25, 0.2611], ["Ga", 0.5, 0.5, 0.2611], ["Ga", 0.75, 0.75, 0.2611], ["As", 0.125, 0.375, 0.2176], ["As", 0.375, 0.125, 0.2176], ["As", 0.125, 0.875, 0.2176], ["As", 0.375, 0.625, 0.2176], ["As", 0.625, 0.375, 0.2176], ["As", 0.875, 0.125, 0.2176], ["As", 0.625, 0.875, 0.2176], ["As", 0.875, 0.625, 0.2176], ["Ga", 0.0, 0.25, 0.1741], ["Ga", 0.25, 0.0, 0.1741], ["Ga", 0.0, 0.75, 0.1741], ["Ga", 0.25, 0.5, 0.1741], ["Ga", 0.5, 0.25, 0.1741], ["Ga", 0.75, 0.0, 0.1741], ["Ga", 0.5, 0.75, 0.1741], ["Ga", 0.75, 0.5, 0.1741], ["As", 0.125, 0.125, 0.1305], ["As", 0.375, 0.375, 0.1305], ["As", 0.125, 0.625, 0.1305], ["As", 0.375, 0.875, 0.1305], ["As", 0.625, 0.125, 0.1305], ["As", 0.875, 0.375, 0.1305], ["As", 0.625, 0.625, 0.1305], ["As", 0.875, 0.875, 0.1305], ["Ga", 0.0006, 0.0007, 0.0863], ["Ga", 0.2449, 0.2536, 0.0869], ["Ga", 0.0007, 0.4951, 0.0866], ["Ga", 0.2489, 0.7519, 0.0859], ["Ga", 0.5003, 0.9995, 0.0864], ["Ga", 0.7536, 0.2458, 0.0856], ["Ga", 0.4951, 0.5001, 0.0887], ["Ga", 0.7469, 0.7558, 0.0889], ["As", 0.114, 0.3639, 0.0407], ["As", 0.3697, 0.1275, 0.0432], ["As", 0.1185, 0.8744, 0.0383], ["As", 0.3698, 0.6209, 0.0446], ["As", 0.619, 0.3751, 0.0464], ["As", 0.8812, 0.1203, 0.0408], ["As", 0.6257, 0.8742, 0.0436], ["As", 0.8665, 0.625, 0.0475], ["Ga", 0.9888, 0.2408, 0.9878], ["Ga", 0.2239, 0.0281, 0.0], ["Ga", 0.0049, 0.7179, 0.0022], ["Ga", 0.2408, 0.4986, 0.0024], ["Ga", 0.4837, 0.2691, 0.0027], ["Ga", 0.7671, 0.9783, 0.9996], ["Ga", 0.5066, 0.736, 0.0038], ["Ga", 0.7039, 0.5391, 0.0084], ["Ta", 0.0587, 0.5364, 0.9303], ["O", 0.0123, 0.3932, 0.8273], ["O", 0.2838, 0.2591, 0.915], ["O", 0.1644, 0.6843, 0.5403], ["O", 0.0437, 0.7393, 0.7297], ["Ta", 0.9217, 0.9225, 0.5242], ["O", 0.7183, 0.6769, 0.8194], ["O", 0.5511, 0.4152, 0.8325], ["Si", 0.7437, 0.2289, 0.6427], ["O", 0.9624, 0.8412, 0.891], ["Si", 0.7604, 0.4898, 0.6621], ["O", 0.1727, 0.9996, 0.8751], ["Ta", 0.9707, 0.231, 0.8227], ["O", 0.6144, 0.2092, 0.802], ["O", 0.8527, 0.5815, 0.6841], ["O", 0.8815, 0.2304, 0.9434], ["O", 0.5935, 0.3987, 0.7527], ["O", 0.5916, 0.5892, 0.8826], ["O", 0.8083, 0.8065, 0.5323], ["O", 0.9021, 0.3992, 0.4563], ["Si", 0.6912, 0.7291, 0.5231], ["O", 0.1706, 0.077, 0.5726], ["Si", 0.545, 0.3309, 0.793], ["Ta", 0.1734, 0.1364, 0.9111], ["O", 0.3389, 0.1826, 0.6311], ["O", 0.9191, 0.6278, 0.5711], ["O", 0.2882, 0.0128, 0.9464], ["O", 0.4408, 0.9738, 0.5498], ["O", 0.0087, 0.0562, 0.6368], ["O", 0.635, 0.5164, 0.6841], ["O", 0.8793, 0.8298, 0.8023], ["O", 0.6797, 0.3802, 0.8985], ["O", 0.0058, 0.7188, 0.6442], ["O", 0.1428, 0.1849, 0.6885], ["O", 0.1186, 0.5778, 0.7973], ["Ta", 0.4208, 0.3578, 0.5215], ["O", 0.5626, 0.7984, 0.8492], ["O", 0.3033, 0.7189, 0.7634], ["Ta", 0.6773, 0.0924, 0.8378], ["O", 0.3197, 0.424, 0.6252], ["O", 0.0181, 0.8524, 0.5653], ["O", 0.3133, 0.5054, 0.5414], ["O", 0.8648, 0.8873, 0.6686], ["O", 0.2446, 0.3979, 0.8305], ["O", 0.9583, 0.2244, 0.765], ["O", 0.4814, 0.3491, 0.5772], ["Si", 0.5668, 0.4492, 0.8803], ["O", 0.752, 0.7508, 0.8981], ["O", 0.0978, 0.602, 0.4563], ["O", 0.3892, 0.7771, 0.6956], ["O", 0.1203, 0.843, 0.8134], ["Ta", 0.9533, 0.9193, 0.84], ["O", 0.0354, 0.0608, 0.8155], ["O", 0.456, 0.8543, 0.6143], ["O", 0.5967, 0.8005, 0.5504], ["O", 0.5168, 0.2246, 0.9501], ["O", 0.8193, 0.2234, 0.8379], ["Ta", 0.2243, 0.0038, 0.8179], ["O", 0.7825, 0.7667, 0.7321], ["O", 0.8851, 0.8855, 0.4626], ["O", 0.1428, 0.2142, 0.4627], ["O", 0.8237, 0.0056, 0.8541], ["Si", 0.4611, 0.8976, 0.8528], ["O", 0.7845, 0.2224, 0.5956], ["O", 0.1093, 0.5281, 0.5956], ["O", 0.5259, 0.022, 0.8487], ["O", 0.2498, 0.2924, 0.5378], ["O", 0.7883, 0.4481, 0.9724], ["Ta", 0.9129, 0.7377, 0.6901], ["Si", 0.8083, 0.5369, 0.5688], ["Si", 0.1252, 0.4769, 0.8342], ["O", 0.3823, 0.7332, 0.554], ["O", 0.3587, 0.9063, 0.8169], ["Si", 0.5332, 0.4624, 0.7133], ["O", 0.4005, 0.8239, 0.9734], ["O", 0.7914, 0.35, 0.6655], ["O", 0.4713, 0.197, 0.5155], ["Si", 0.2805, 0.2829, 0.803], ["O", 0.4555, 0.3714, 0.6869], ["O", 0.2456, 0.9777, 0.6528], ["Ta", 0.0884, 0.1398, 0.7377], ["O", 0.9717, 0.0338, 0.7159], ["O", 0.3571, 0.3617, 0.4601], ["O", 0.3841, 0.8683, 0.893], ["O", 0.2936, 0.0654, 0.4984], ["O", 0.1975, 0.0225, 0.7605], ["O", 0.2833, 0.1578, 0.8296], ["O", 0.6857, 0.9615, 0.7941], ["O", 0.8413, 0.8764, 0.9623], ["O", 0.6935, 0.0971, 0.9736], ["Ta", 0.1517, 0.1477, 0.5141], ["Si", 0.4009, 0.922, 0.9388], ["O", 0.6001, 0.2301, 0.6426], ["O", 0.0488, 0.0129, 0.4926], ["Ta", 0.1639, 0.121, 0.627], ["Si", 0.6595, 0.7001, 0.8645], ["Ta", 0.447, 0.301, 0.6328], ["O", 0.8462, 0.4101, 0.551], ["O", 0.1266, 0.5529, 0.8756], ["Si", 0.4304, 0.7094, 0.7371], ["O", 0.7516, 0.5241, 0.6144], ["O", 0.0207, 0.395, 0.9541], ["Si", 0.432, 0.0596, 0.51], ["Si", 0.34, 0.382, 0.9335], ["O", 0.3251, 0.6745, 0.4806], ["O", 0.1772, 0.2607, 0.7708], ["O", 0.5143, 0.9982, 0.4759], ["Ta", 0.3219, 0.837, 0.6465], ["O", 0.7982, 0.1155, 0.667], ["O", 0.5244, 0.4577, 0.4948], ["O", 0.6101, 0.6361, 0.9798], ["O", 0.5426, 0.7684, 0.7595], ["Ta", 0.8294, 0.378, 0.9255], ["O", 0.4511, 0.5712, 0.7292], ["O", 0.109, 0.1317, 0.9654], ["O", 0.6604, 0.1378, 0.8932], ["O", 0.9475, 0.6823, 0.9457], ["O", 0.8532, 0.056, 0.5427], ["O", 0.2169, 0.744, 0.6203], ["Ta", 0.8482, 0.2425, 0.5417], ["Si", 0.9084, 0.0247, 0.6708], ["O", 0.1256, 0.281, 0.6119], ["Ta", 0.144, 0.7235, 0.7747], ["O", 0.444, 0.4261, 0.9039], ["Si", 0.2972, 0.6474, 0.5275], ["Ta", 0.2075, 0.4051, 0.5856], ["O", 0.4079, 0.3012, 0.7833], ["Si", 0.5994, 0.1148, 0.9382], ["O", 0.0101, 0.2313, 0.5341], ["O", 0.2345, 0.4796, 0.9397], ["Ta", 0.7037, 0.8022, 0.7799], ["O", 0.3714, 0.3769, 0.9825], ["Si", 0.4691, 0.8408, 0.5642], ["O", 0.9134, 0.5004, 0.8984], ["O", 0.7082, 0.5974, 0.5409], ["O", 0.7603, 0.2335, 0.494], ["O", 0.0611, 0.2073, 0.8782], ["O", 0.1179, 0.6105, 0.9824], ["O", 0.5226, 0.9937, 0.9358], ["Si", 0.8676, 0.7893, 0.9249], ["O", 0.6691, 0.7256, 0.4747], ["Ta", 0.0634, 0.6984, 0.5866]]}, "definitions": "The barrier for holes is the channel's valence edge less the insulator's, and that for electrons is the insulator's conduction edge less the channel's. By our own rule, the glass's valence edge passes over one filled level for every 20 anions, which in oxides usually puts it 0.2 to 0.7 eV under the highest, and with nitrogen can put it further. Its conduction edge passes over up to as many empty levels that are spread over fewer than ten atoms.", "run_times": ["r²SCAN and HSE06 on the channel's crystal in our DFT code (8 atoms): 46 s on 16 vCPUs (Intel Xeon).", "melt, quench and vibrations of the glass with PET-MAD, 6 runs (104 atoms): 1,718 to 2,191 s each on 4 vCPUs (AMD EPYC).", "r²SCAN relaxation of the glass in our DFT code, 6 runs (104 atoms): 182 to 539 s each on 16 vCPUs (AMD EPYC, Intel Xeon).", "levels of the glass in our DFT code, once with HSE06 and twice with dielectric-dependent PBE0, 6 runs (104 atoms): 229 to 577 s each on 16 vCPUs (AMD EPYC, Intel Xeon).", "melt and quench of the insulator on the channel with PET-MAD, 10 runs (230 atoms): 850 to 1,255 s each on 16 vCPUs (AMD EPYC, Intel Xeon).", "r²SCAN relaxation of the stack in our DFT code, 10 runs (230 atoms): 237 to 478 s each on 16 vCPUs (AMD EPYC, Intel Xeon)."]}